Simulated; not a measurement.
{"material": "HfO2 with Lu on 12.5% of the cation sites and compensating vacancies on 3.12% of the O sites, stress-free", "series": ["HfO2 with 4 X on cation sites and 2 anion vacancies, in a cell of 32 formula units, stress-free: the element X changes", "Fluorite oxides with 4 Lu on cation sites and 2 anion vacancies, in a cell of 32 formula units, stress-free: the host changes", "HfO2 with 2n Lu on cation sites and n anion vacancies, in a cell of 32 formula units, stress-free: the number n changes"], "method": "Plane-wave PAW DFT in our DFT code, with static nuclei, in a neutral periodic cell of 32 formula units, Hf28Lu4O62. Structures were searched with the learned potential PET-MAD, which also proposed the steps, and relaxed on r²SCAN+rVV10's forces at the k-point (¼, ¼, ¼). Values in r²SCAN, PBEsol and LDA are each relaxed again in that functional, on its own lattice, and HSE06's are single points on the r²SCAN+rVV10 structures. Energies, gaps and charges are taken on four k-points that include Γ, after a search for lower electronic states, which also tries spin in the main method, and in the others if the gap is narrow. A gap is between the last filled and the first empty level there, a defect's included. The smooth cutoff is centred at 570 eV, or 510 eV in HSE06. The cell's edges are free and its angles held. The polar phase's long axis is a, its polar and spacer layers alternate along b, and its polar axis is c. Space groups are those of the pure oxides. The starting state was tested for a plateau by relaxing its atoms further, towards 0.001 eV/Å, and then its cell if they moved, and any fall of over 0.5 meV per formula unit was kept. The reversed states and any minimum on a route weren't tested so. The cations are in one fixed quasi-random arrangement. Coordinations are Hoppe's effective ones, with their weighted bond lengths. The dopants' and vacancies' sites aren't searched again in the reversed state, so it can differ in energy. Uniform reversal is a climbing elastic band on which the rows of anions along c are held in step, as is the ions' net shift along a and b. The atoms are otherwise free. A barrier is its top over the starting state. That top wasn't tested for a second unstable direction, so a lower way may lie beside it. The polarisation is half the charge that a reversal moves along c, by Berry phases. Those phases, and the images' and the reversed state's energies, are at (¼, ¼, ¼). The steepest slope is the field along c at which the band's own path would run downhill throughout. Nothing is relaxed in a field, so it only estimates the intrinsic coercive field. Real films switch by nuclei and moving walls, at lower fields. The free path holds no atoms, and its barrier depends on the cell's size. It was searched with PET-MAD, on which its way between the saddles rests. The other methods have only the saddle that is highest in the main one.", "known_errors": ["The checks against measurements give mean differences, for r²SCAN+rVV10 unless another method is named. Our marks were set beforehand. A value's is in brackets, and changes between compositions or stresses have to be within 50% of their size, with 80% going the right way.", "The polarisation by the tetragonal route, against spontaneous ones inferred from Y-doped HfO2 films: 12% off on 3 values (mark 20%). This met our marks.", "That polarisation, against √3 times the remanent one of (111) HfO2 films with Ce, Y or Zr: 2.1 times as large on 5 values (mark 20%); the changes are 46% off; 2 of 2 go the right way. This missed our marks. A remanent value counts only the part of a film that is polar and switches.", "The steepest slope of a uniform reversal's energy against its polarisation, on the route where it's least, against the coercive fields along c of (111) HfO2 films with Ce, Y or Zr: 7.7 times as large on 5 values (mark 50%). This missed our marks. Films switch by nuclei and moving walls.", "Barriers have no measured values. Other dopants weren't checked, nor the effects of vacancies or strain.", "VASP's r²SCAN+rVV10 differs by 4% on 22 barriers (of 74 meV per formula unit on average).", "In undoped crystals, on 24 barriers (of 106 meV per formula unit on average), the differences from the RPA are 5% for r²SCAN+rVV10, 7% for r²SCAN, 5% for PBEsol, 9% for LDA and 12% for HSE06.", "The free path is searched twice, the second time harder, and the lower sound one is kept. ", "Our DFT code warns that the Berry phases' mesh is coarse, but 2×2×4 k-points changed 15 polarisations by 0.3% at most.", "Another quasi-random arrangement of the dopants changed 48 uniform barriers by 11% on average, and 37 meV per formula unit at most."], "starting_state": {"r²SCAN+rVV10": {"a_b_c_A": [5.231, 5.045, 5.094], "volume_per_cation_site_A3": 33.61, "by_element": {"Lu": {"coordination": 6.7, "bond_A": 2.248, "bader_charge_e": 2.22}, "Hf": {"coordination": 6.5, "bond_A": 2.123, "bader_charge_e": 2.72}, "O": {"coordination": 3.4, "bond_A": 2.134, "bader_charge_e": -1.37}}, "mean_anion_shifts_from_fluorite_A": {"tetragonal_along_a": 0.309, "polar_along_c": 0.242, "antipolar_along_c": 0.239}}, "gap_eV": {"r²SCAN+rVV10": 4.25, "HSE06": 5.41}}, "uniform_reversal": {"by the tetragonal structure": {"motion": "The threefold oxygens go back through their fluorite sites, and the same layers end polar.", "barrier_meV_per_formula_unit": {"r²SCAN+rVV10": 44.1, "r²SCAN": 44.8, "PBEsol": 41.9, "LDA": 33.2, "HSE06": 40.7}, "polarisation_uC_per_cm2": {"r²SCAN+rVV10": 42.7, "r²SCAN": 42.2, "PBEsol": 43.6, "LDA": 40.7}, "steepest_slope_as_a_field_there_and_back_MV_per_cm": {"r²SCAN+rVV10": [14.0, 7.7], "r²SCAN": [14.5, 7.3], "PBEsol": [13.2, 7.5], "LDA": [11.5, 8.5]}, "reversed_state's_energy_meV_per_formula_unit": {"r²SCAN+rVV10": 31.0, "r²SCAN": 29.9, "PBEsol": 28.5, "LDA": 27.6}, "r²SCAN+rVV10": {"tetragonal_minimum": "a distorted one, in which only 52% of the Hf and Zr that could have eight bonds keep them", "anions'_mean_travel_against_the_cations_A": 0.469, "effective_charge_of_an_anion_over_that_travel_e": -1.97, "images": {"charge_switched_uC_per_cm2": [0.0, 5.3, 12.2, 21.2, 27.9, 34.8, 39.8, 47.0, 55.7, 66.8, 73.0, 79.5, 85.4], "energy_meV_per_formula_unit": [0.0, 8.2, 28.0, 39.9, 34.4, 23.8, 17.6, 25.4, 38.3, 44.0, 41.3, 34.5, 31.0], "largest_force_left_eV_per_A": 0.07}}, "top": {"r²SCAN+rVV10": {"a_b_c_A": [5.199, 5.077, 5.088], "volume_per_cation_site_A3": 33.57, "by_element": {"Lu": {"coordination": 6.8, "bond_A": 2.244, "bader_charge_e": 2.23}, "Hf": {"coordination": 6.4, "bond_A": 2.124, "bader_charge_e": 2.73}, "O": {"coordination": 3.3, "bond_A": 2.137, "bader_charge_e": -1.38}}, "mean_anion_shifts_from_fluorite_A": {"tetragonal_along_a": 0.255, "polar_along_c": -0.117, "antipolar_along_c": -0.113}}, "gap_eV": {"r²SCAN+rVV10": 4.52, "HSE06": 5.67}}}, "with the layers changing roles": {"motion": "The spacer layers turn polar as the polar ones turn into spacers. Halfway is the Pbcn structure, or the tetragonal one where the antipolar shift vanishes.", "barrier_meV_per_formula_unit": {"r²SCAN+rVV10": 50.9, "r²SCAN": 50.9, "PBEsol": 48.4, "LDA": 47.3, "HSE06": 47.8}, "polarisation_uC_per_cm2": {"r²SCAN+rVV10": 45.0, "r²SCAN": 43.2, "PBEsol": 44.4, "LDA": 44.8}, "steepest_slope_as_a_field_there_and_back_MV_per_cm": {"r²SCAN+rVV10": [9.3, 5.2], "r²SCAN": [9.9, 5.6], "PBEsol": [8.9, 4.7], "LDA": [7.9, 4.6]}, "reversed_state's_energy_meV_per_formula_unit": {"r²SCAN+rVV10": 35.9, "r²SCAN": 34.9, "PBEsol": 36.5, "LDA": 39.5}, "antipolar_shift_near_halfway_A": {"r²SCAN+rVV10": 0.01, "r²SCAN": 0.04, "PBEsol": 0.01, "LDA": 0.01}, "r²SCAN+rVV10": {"anions'_mean_travel_against_the_cations_A": 0.499, "effective_charge_of_an_anion_over_that_travel_e": -1.95, "images": {"charge_switched_uC_per_cm2": [0.0, 3.3, 7.3, 11.3, 16.2, 22.6, 29.6, 40.4, 49.8, 62.6, 68.2, 73.9, 79.7, 85.0, 90.1], "energy_meV_per_formula_unit": [0.0, 2.1, 7.4, 14.9, 24.0, 31.9, 34.0, 29.7, 36.4, 49.0, 50.8, 49.1, 43.7, 38.2, 35.9], "largest_force_left_eV_per_A": 0.07}}, "top": {"r²SCAN+rVV10": {"a_b_c_A": [5.201, 5.082, 5.082], "volume_per_cation_site_A3": 33.58, "by_element": {"Lu": {"coordination": 6.7, "bond_A": 2.245, "bader_charge_e": 2.22}, "Hf": {"coordination": 6.4, "bond_A": 2.123, "bader_charge_e": 2.73}, "O": {"coordination": 3.3, "bond_A": 2.136, "bader_charge_e": -1.38}}, "mean_anion_shifts_from_fluorite_A": {"tetragonal_along_a": 0.263, "polar_along_c": -0.126, "antipolar_along_c": 0.125}}, "gap_eV": {"r²SCAN+rVV10": 4.46, "HSE06": 5.62}}}, "across the cation planes": {"motion": "The threefold oxygens go on through a plane of cations, by the Pbcm structure. That moves charge the opposite way to the other two routes.", "barrier_meV_per_formula_unit": {"r²SCAN+rVV10": 203.8, "r²SCAN": 210.1, "PBEsol": 198.5, "LDA": 201.7, "HSE06": 223.4}, "polarisation_uC_per_cm2": {"r²SCAN+rVV10": 70.1, "r²SCAN": 70.4, "PBEsol": 69.8, "LDA": 70.7}, "steepest_slope_as_a_field_there_and_back_MV_per_cm": {"r²SCAN+rVV10": [20.7, 27.8], "r²SCAN": [21.9], "PBEsol": [20.9, 27.1], "LDA": [21.3, 26.6]}, "reversed_state's_energy_meV_per_formula_unit": {"r²SCAN+rVV10": 15.3, "r²SCAN": 15.6, "PBEsol": 13.8, "LDA": 13.4}, "r²SCAN+rVV10": {"anions'_mean_travel_against_the_cations_A": 0.752, "effective_charge_of_an_anion_over_that_travel_e": -2.02, "images": {"charge_switched_uC_per_cm2": [0.0, 7.2, 17.6, 33.4, 52.9, 74.0, 95.4, 112.4, 124.2, 132.8, 140.3], "energy_meV_per_formula_unit": [0.0, 8.9, 47.0, 114.0, 178.8, 203.5, 180.9, 123.3, 70.9, 24.2, 15.3], "largest_force_left_eV_per_A": 0.08}}, "top": {"r²SCAN+rVV10": {"a_b_c_A": [5.262, 5.019, 5.036], "volume_per_cation_site_A3": 33.25, "by_element": {"Lu": {"coordination": 6.2, "bond_A": 2.225, "bader_charge_e": 2.21}, "Hf": {"coordination": 6.1, "bond_A": 2.107, "bader_charge_e": 2.71}, "O": {"coordination": 3.1, "bond_A": 2.108, "bader_charge_e": -1.37}}, "mean_anion_shifts_from_fluorite_A": {"tetragonal_along_a": 0.309, "polar_along_c": 0.631, "antipolar_along_c": 0.627}}, "gap_eV": {"r²SCAN+rVV10": 3.75, "HSE06": 4.8}}}}, "easiest_uniform_route": {"r²SCAN+rVV10": "by the tetragonal structure", "r²SCAN": "by the tetragonal structure", "PBEsol": "by the tetragonal structure", "LDA": "by the tetragonal structure", "HSE06": "by the tetragonal structure"}, "lowest_free_path_found": {"search": "PET-MAD relaxed 14 paths, towards 3 reversed states. The one that was kept, by its r²SCAN+rVV10 top, began as the route by the tetragonal structure, taken as a moving front. It has 2 high summits in PET-MAD, of which r²SCAN+rVV10 refined 1.", "barrier_meV_per_formula_unit": {"r²SCAN+rVV10": 33.6, "r²SCAN": 34.5, "PBEsol": 31.3, "LDA": 28.8, "HSE06": 31.3}, "r²SCAN+rVV10": {"barrier_eV_per_cell": 1.08, "barrier_over_the_lowest_uniform_one": 0.76, "rows_of_oxygen_at_the_top": {"under a fifth of the way": 0, "on their way": 4, "over four fifths of the way": 4}}, "top": {"r²SCAN+rVV10": {"a_b_c_A": [5.202, 5.072, 5.085], "volume_per_cation_site_A3": 33.54, "by_element": {"Lu": {"coordination": 6.7, "bond_A": 2.237, "bader_charge_e": 2.22}, "Hf": {"coordination": 6.5, "bond_A": 2.127, "bader_charge_e": 2.73}, "O": {"coordination": 3.4, "bond_A": 2.138, "bader_charge_e": -1.38}}, "mean_anion_shifts_from_fluorite_A": {"tetragonal_along_a": 0.263, "polar_along_c": -0.134, "antipolar_along_c": -0.13}}, "gap_eV": {"r²SCAN+rVV10": 4.5, "HSE06": 5.66}}}, "changes": {"from": "HfO2, stress-free", "the barrier to uniform reversal by the tetragonal structure, in meV per formula unit": {"r²SCAN+rVV10": -41.5, "r²SCAN": -39.8, "PBEsol": -37.9, "LDA": -45.7, "HSE06": -39.5, "methods_agree_on_the_sign": "yes"}, "the barrier to uniform reversal with the layers changing roles, in meV per formula unit": "Not compared, as the two cases' bands pass by different structures halfway.", "the barrier to uniform reversal across the cation planes, in meV per formula unit": {"r²SCAN+rVV10": 36.1, "r²SCAN": 28.1, "PBEsol": 28.0, "LDA": 35.5, "HSE06": 23.3, "methods_agree_on_the_sign": "yes"}, "the barrier on the lowest free path found, in meV per formula unit": {"methods_agree_on_the_sign": "yes", "note": "The two paths lead to different reversed states, by different routes, which the methods can rank differently."}, "the polarisation that reverses by the tetragonal structure, in μC/cm²": {"r²SCAN+rVV10": -11.2, "r²SCAN": -10.0, "PBEsol": -10.8, "LDA": -16.2, "methods_agree_on_the_sign": "yes"}, "the polarisation that reverses across the cation planes, in μC/cm²": {"r²SCAN+rVV10": 1.9, "r²SCAN": 1.1, "PBEsol": 2.1, "LDA": 3.3, "methods_agree_on_the_sign": "yes"}}, "r²SCAN+rVV10_structure_at_the_top_by_the_tetragonal_structure": {"cell_A": [[10.398, 0.0, 0.0], [0.0, 10.155, 0.0], [0.0, 0.0, 10.175]], "fractional_positions": {"Lu": "0.9821 0.0098 0.0224; 0.2535 0.5103 0.2778; 0.4967 0.5015 0.5203; 0.5008 0.7510 0.7682", "Hf": "0.9900 0.0078 0.5262; 0.0132 0.2537 0.2726; 0.0039 0.2579 0.7702; 0.9935 0.5130 0.0301; 0.9869 0.5119 0.5312; 0.0225 0.7521 0.2769; 0.0078 0.7431 0.7810; 0.2358 0.0084 0.2574; 0.2518 0.0000 0.7674; 0.2326 0.2393 0.0014; 0.2419 0.2451 0.5225; 0.2617 0.5101 0.7764; 0.2476 0.7572 0.0171; 0.2394 0.7391 0.5298; 0.4901 0.0018 0.0204; 0.4976 0.0145 0.5368; 0.5088 0.2354 0.2796; 0.5006 0.2526 0.7801; 0.5207 0.5046 0.0089; 0.5174 0.7235 0.2553; 0.7644 0.0102 0.2835; 0.7605 0.0089 0.7723; 0.7329 0.2433 0.0368; 0.7387 0.2495 0.5327; 0.7708 0.5105 0.2802; 0.7589 0.5119 0.7760; 0.7404 0.7648 0.0123; 0.7318 0.7514 0.5206", "O": "0.1325 0.1302 0.1359; 0.1009 0.1076 0.3832; 0.1437 0.1070 0.6329; 0.1077 0.1233 0.8839; 0.1166 0.3774 0.1249; 0.1672 0.3429 0.3724; 0.0827 0.3495 0.6110; 0.1602 0.3610 0.8634; 0.1493 0.6360 0.1415; 0.1132 0.6170 0.4022; 0.1336 0.6066 0.6502; 0.1146 0.6176 0.8970; 0.1006 0.8781 0.1382; 0.1799 0.8599 0.3778; 0.0835 0.8542 0.6260; 0.1509 0.8643 0.8781; 0.3806 0.1493 0.1401; 0.3627 0.0966 0.3951; 0.3930 0.1364 0.6513; 0.3515 0.1246 0.8912; 0.4081 0.3772 0.3620; 0.3369 0.3810 0.6329; 0.3998 0.3778 0.9032; 0.4080 0.5895 0.1486; 0.3715 0.6695 0.3909; 0.3761 0.6307 0.6465; 0.3633 0.6274 0.9054; 0.3502 0.8795 0.1485; 0.3395 0.8944 0.6111; 0.3899 0.8864 0.8864; 0.6333 0.1018 0.1540; 0.6134 0.1187 0.4079; 0.6362 0.1176 0.6546; 0.5971 0.1346 0.9082; 0.5765 0.3523 0.1327; 0.6702 0.3597 0.3809; 0.5959 0.3618 0.6475; 0.6599 0.3791 0.8969; 0.6579 0.6145 0.1374; 0.6219 0.6136 0.3834; 0.6450 0.6188 0.6393; 0.6200 0.6267 0.8889; 0.5773 0.8435 0.1071; 0.6385 0.8653 0.3662; 0.5895 0.8653 0.6183; 0.6476 0.8877 0.8809; 0.8784 0.1449 0.1578; 0.8603 0.1431 0.4065; 0.8916 0.1379 0.6515; 0.8475 0.1459 0.8971; 0.8416 0.3960 0.1156; 0.9261 0.4063 0.3635; 0.8380 0.3985 0.6185; 0.9191 0.4069 0.8627; 0.9064 0.6329 0.1659; 0.8635 0.6411 0.4117; 0.8877 0.6406 0.6599; 0.8636 0.6366 0.9124; 0.8290 0.8945 0.1272; 0.9166 0.8974 0.3671; 0.8298 0.9043 0.6087; 0.8959 0.8850 0.8657"}}, "run_times": ["tighter r²SCAN+rVV10 relaxations of the phases in our DFT code, 12 runs (94 atoms): 92 to 280 s each on 8 vCPUs (Intel Xeon).", "one route's r²SCAN+rVV10 relaxations and elastic bands in our DFT code, with starts and steps from PET-MAD, 4 runs (94 atoms): 501 to 2,453 s each on 8 vCPUs (AMD EPYC).", "a search for paths with PET-MAD, and its r²SCAN+rVV10 saddles in our DFT code, 2 runs (94 atoms): 746 to 1,981 s each on 16 vCPUs (AMD EPYC).", "r²SCAN+rVV10 single points in our DFT code, with a search for lower electronic states and Bader charges (94 atoms): 1,251 s on 16 vCPUs (AMD EPYC).", "the phases, bands and saddle relaxed again in r²SCAN, in our DFT code, with steps from PET-MAD (94 atoms): 3,365 s on 8 vCPUs (Intel Xeon).", "tighter r²SCAN relaxations of the phases in our DFT code (94 atoms): 205 s on 8 vCPUs (Intel Xeon).", "r²SCAN single points in our DFT code, with a search for lower electronic states (94 atoms): 482 s on 16 vCPUs (Intel Xeon 6975P-C).", "the phases, bands and saddle relaxed again in PBEsol, in our DFT code, with steps from PET-MAD (94 atoms): 1,899 s on 8 vCPUs (Intel Xeon).", "tighter PBEsol relaxations of the phases in our DFT code (94 atoms): 611 s on 8 vCPUs (Intel Xeon).", "PBEsol single points in our DFT code, with a search for lower electronic states (94 atoms): 100 s on 16 vCPUs (AMD EPYC).", "the phases, bands and saddle relaxed again in LDA, in our DFT code, with steps from PET-MAD (94 atoms): 1,820 s on 8 vCPUs (AMD EPYC).", "tighter LDA relaxations of the phases in our DFT code (94 atoms): 572 s on 8 vCPUs (Intel Xeon).", "LDA single points in our DFT code, with a search for lower electronic states (94 atoms): 220 s on 16 vCPUs (Intel Xeon).", "HSE06 single points in our DFT code, with a search for lower electronic states (94 atoms): 6,122 s on 16 vCPUs (Intel Xeon).", "r²SCAN+rVV10 single points in our DFT code, with a search for lower electronic states and Berry phases (94 atoms): 1,061 s on 16 vCPUs (AMD EPYC).", "r²SCAN single points in our DFT code, with a search for lower electronic states and Berry phases (94 atoms): 1,818 s on 16 vCPUs (Intel Xeon).", "PBEsol single points in our DFT code, with a search for lower electronic states and Berry phases (94 atoms): 496 s on 16 vCPUs (Intel Xeon 6975P-C).", "LDA single points in our DFT code, with a search for lower electronic states and Berry phases (94 atoms): 779 s on 16 vCPUs (Intel Xeon).", "r²SCAN+rVV10 single points in our DFT code, with a search for lower electronic states, 2 runs (94 atoms): 120 to 130 s each on 16 vCPUs (AMD EPYC).", "HSE06 single points in our DFT code, with a search for lower electronic states (94 atoms): 15 s on one H100."]}